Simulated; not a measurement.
{"material": "amorphous SiO₂/largely crystalline HfO₂ with an oxide layer of Ge, at 3.6×10¹⁴ cations/cm²", "family": "thinner and thicker dipole layers between amorphous silica and largely crystalline hafnia", "design": {"dopant": "Ge", "codopant": null, "share": 50, "cations": 4}, "added_cations_1e14_per_cm2": {"Ge": 3.63}, "method": "Learned potentials made this structure. NEP89 quenched the two films, and PET-MAD relaxed them, and then, with every mass set to 25 u, melted the middle of the stack at 5000 K, held it at 3200 K for 4.5 ps, cooled it to 1400 K in 9 ps and then to 100 K, and relaxed it. r²SCAN at 500 eV (PAW, Γ point, dipole correction) then relaxed it for up to 12 steps, towards 0.12 eV/Å. Atoms tagged 0 stayed where the potentials put them, and those tagged 2 moved as one body. The undoped stacks' and crystalline oxides' values were calculated beforehand in the DFT code, with the same PAW files. A threshold shift is the vacuum step of a blank, which is the same stack with a layer of HfO₂, less this stack's. The blank's layer has as many cations as this one. What HSE06 adds to the blank is taken from a blank with eight. No cell was tested for whether bonds still join the silica to the hafnia.", "check_against_measurements": "At this dose the method failed its check. With La, Al and Y, mean shifts from the blank were 0.165 V off, where predicting no shift gives 0.166, though the three came out in the measured order. From the stack with no layer, which wasn't the check's zero, they were 0.05 V off. The measured values were interpolated or scaled from other doses, and the other elements and quantities are unchecked at this one. No measured shift was compared for Ge.", "limits": "There is no silicon channel, gate metal or fixed charge, and the layer was put at the interface by hand. The potentials have no explicit long-range electrostatics. PET-MAD's energies favour large dipoles more than r²SCAN's do, so it probably exaggerates differences between layers. The slab's free faces can set its gap. The melt's height is fixed by an assumed volume for each oxide, which the added thickness mostly repeats.", "note": "This is one small glass. Its step scatters from glass to glass by 0.6 to 1.2 V, depending on the layer, so only the mean of many is a prediction. A state's shares are as the DFT code divides it among the atoms, and another division would give other shares.", "zero_of_the_shifts": "The blank only adds HfO₂ to HfO₂, which should shift nothing, yet its vacuum step lies 0.21 ± 0.05 V from that of the stack with no layer, for an unknown cause. So the zero of these shifts is unsure by about that much, and those from the blank were mostly more negative than the measured ones.", "threshold_shift_of_all_cells_V": {"mean": 0.013, "standard_error": 0.075, "cells": 125, "mean_from_the_stack_with_no_layer": 0.232}, "r2SCAN": {"vacuum_step_hafnia_less_silica_eV": -1.68, "slab_gap_eV": 4.421, "highest_filled_state_shares": {"Si": 0.0, "O": 0.95, "Hf": 0.05, "Ge": 0.0}, "lowest_empty_state_shares": {"Si": 0.0, "O": 0.42, "Hf": 0.54, "Ge": 0.04}, "threshold_shift_V": 0.528, "largest_force_left_eV_per_angstrom": 0.05, "dopants": {"Ge": {"effective_coordination_number": 4.39, "oxygen_bond_angstrom": 1.783, "share_of_its_oxygens_on_Si": 0.41, "share_of_its_oxygens_on_Hf": 0.65}}, "Si_O_Si_bridges": 42, "oxygens_on_one_Si": 12, "O_O_bonds": 0}, "structure_from_the_learned_potentials": {"cell_angstrom": [10.5, 10.5, 28.0], "elements": "Si O O O O Si O Si O O O O O O O O Si O O O O Si Si O Si Si Si Si O O O O O O O O O Si O O O Si Si O O O Si O Si Si Si Si O O Si O O O O O O O Si Si O O Si Si O Si O O Hf O O O Hf O O Hf O Hf Hf Hf O O O Hf Hf Hf O O O O O O O O O O O Hf O Hf Hf O O O Hf Hf O Hf O Hf O O O O O Hf Hf O O O O O Hf O O O O Hf Hf O Hf O O O O O O O Hf Hf Ge Ge O O O Ge Ge O O O O O", "tags": "111110011001101000000000011101110111111111001001100110110110101100000001212111111121211212121212122122221121111111212222212221112212211122221222111111111111", "positions_angstrom": [[2.582, 9.801, 10.929], [5.824, 3.88, 11.009], [8.34, 4.473, 17.383], [2.485, 8.191, 10.885], [3.905, 10.441, 10.262], [8.188, 0.898, 6.793], [1.486, 5.811, 5.144], [3.084, 1.457, 12.738], [10.496, 7.412, 11.108], [5.612, 6.841, 7.141], [10.018, 4.666, 8.404], [8.124, 3.382, 9.703], [9.809, 6.104, 13.558], [2.063, 1.444, 7.764], [8.811, 9.118, 10.199], [3.98, 1.221, 5.816], [5.26, 0.381, 6.386], [0.76, 6.857, 7.46], [5.217, 0.581, 7.987], [10.128, 4.132, 5.897], [8.543, 2.496, 7.12], [6.962, 6.324, 7.939], [1.515, 7.2, 6.053], [6.756, 0.891, 5.981], [4.861, 9.972, 9.095], [1.51, 6.885, 10.976], [9.408, 2.486, 10.175], [9.134, 0.621, 12.432], [9.312, 0.175, 5.819], [4.639, 4.358, 13.455], [8.059, 5.166, 11.624], [0.785, 3.867, 13.738], [3.102, 7.544, 6.267], [1.812, 6.128, 15.091], [3.085, 1.737, 14.337], [2.691, 10.405, 12.433], [6.25, 9.432, 9.722], [9.318, 0.372, 15.734], [1.367, 10.445, 10.071], [10.36, 1.807, 9.047], [6.643, 5.569, 9.331], [5.337, 3.307, 12.42], [1.259, 4.335, 5.858], [4.125, 8.691, 8.402], [1.598, 5.878, 9.7], [7.865, 5.227, 7.074], [2.407, 1.551, 6.134], [8.156, 7.646, 12.316], [8.341, 6.144, 12.897], [0.943, 5.465, 8.281], [9.067, 4.085, 7.153], [7.703, 9.165, 9.069], [6.71, 3.007, 13.313], [0.387, 9.993, 7.683], [9.332, 8.432, 11.534], [8.777, 1.245, 10.99], [1.448, 0.438, 5.438], [9.867, 9.675, 12.413], [2.005, 2.376, 11.988], [7.754, 7.709, 8.372], [10.292, 3.399, 11.199], [8.077, 10.421, 8.138], [7.196, 4.518, 10.423], [0.559, 2.85, 12.521], [0.643, 8.482, 5.501], [5.111, 9.277, 6.062], [0.287, 9.986, 6.06], [4.492, 8.036, 6.945], [2.027, 2.975, 5.4], [0.948, 0.635, 8.685], [1.867, 4.512, 7.361], [10.21, 1.614, 13.129], [8.49, 9.707, 21.317], [7.744, 0.488, 13.217], [4.609, 9.7, 22.804], [6.417, 2.871, 15.773], [10.488, 0.911, 18.864], [6.032, 3.005, 18.617], [8.532, 1.789, 15.319], [1.86, 6.134, 17.06], [0.264, 10.325, 15.42], [1.587, 9.462, 16.737], [0.655, 0.946, 22.414], [6.002, 4.619, 14.891], [7.375, 0.958, 21.034], [0.764, 4.224, 17.045], [1.5, 0.971, 17.425], [5.906, 0.953, 22.428], [4.415, 7.931, 18.689], [3.247, 6.191, 21.323], [3.974, 1.658, 16.928], [1.8, 9.693, 22.842], [6.026, 6.272, 19.011], [4.609, 6.195, 22.805], [3.362, 4.549, 17.14], [1.802, 6.191, 22.842], [5.653, 0.496, 14.786], [7.054, 6.207, 22.856], [1.804, 2.692, 22.841], [0.855, 2.765, 19.099], [4.659, 4.451, 20.84], [0.657, 7.944, 22.419], [4.655, 0.948, 20.842], [0.656, 4.444, 22.418], [2.195, 2.853, 17.55], [5.717, 8.554, 17.407], [4.612, 2.703, 22.797], [7.287, 5.792, 14.069], [7.619, 2.47, 17.444], [9.964, 7.796, 18.633], [3.449, 6.136, 19.218], [4.823, 1.162, 18.726], [8.692, 6.075, 19.243], [10.034, 4.393, 18.712], [9.902, 0.958, 20.83], [3.514, 2.77, 19.17], [9.906, 7.952, 20.835], [4.659, 7.943, 20.845], [9.859, 9.707, 22.788], [5.906, 4.453, 22.43], [8.492, 6.207, 21.323], [0.427, 7.762, 16.832], [7.377, 7.955, 21.037], [7.055, 2.704, 22.85], [7.052, 9.704, 22.847], [8.604, 9.47, 19.13], [4.766, 4.646, 18.626], [3.836, 9.857, 19.136], [2.128, 0.943, 21.026], [9.861, 6.201, 22.796], [8.806, 2.625, 19.158], [8.49, 2.708, 21.319], [3.245, 9.694, 21.325], [0.701, 9.499, 18.715], [7.448, 9.376, 17.426], [0.672, 6.125, 18.789], [9.904, 4.455, 20.834], [2.133, 7.942, 21.033], [7.377, 4.46, 21.039], [2.129, 4.443, 21.028], [8.194, 9.725, 15.654], [9.863, 2.703, 22.79], [5.908, 7.951, 22.432], [3.245, 2.695, 21.32], [7.375, 5.992, 17.847], [6.98, 1.585, 14.375], [6.552, 0.689, 17.831], [5.945, 5.393, 16.77], [2.919, 7.841, 17.362], [4.048, 0.735, 15.41], [0.971, 5.597, 13.704], [1.896, 6.04, 12.289], [9.198, 0.875, 17.339], [8.234, 7.444, 17.298], [3.222, 9.771, 15.653], [4.536, 1.931, 12.183]]}, "structure_after_r2SCAN": {"cell_angstrom": [10.5, 10.5, 28.0], "elements": "Si O O O O Si O Si O O O O O O O O Si O O O O Si Si O Si Si Si Si O O O O O O O O O Si O O O Si Si O O O Si O Si Si Si Si O O Si O O O O O O O Si Si O O Si Si O Si O O Hf O O O Hf O O Hf O Hf Hf Hf O O O Hf Hf Hf O O O O O O O O O O O Hf O Hf Hf O O O Hf Hf O Hf O Hf O O O O O Hf Hf O O O O O Hf O O O O Hf Hf O Hf O O O O O O O Hf Hf Ge Ge O O O Ge Ge O O O O O", "tags": "111110011001101000000000011101110111111111001001100110110110101100000001212111111121211212121212122122221121111111212222212221112212211122221222111111111111", "positions_angstrom": [[2.584, 9.782, 10.943], [5.891, 3.845, 11.18], [8.351, 4.166, 17.67], [2.436, 8.174, 10.904], [3.915, 10.417, 10.281], [8.188, 0.898, 6.793], [1.486, 5.811, 5.144], [3.126, 1.363, 12.887], [10.448, 7.348, 11.12], [5.612, 6.841, 7.141], [10.018, 4.666, 8.404], [8.144, 3.339, 9.796], [9.82, 6.154, 13.641], [2.063, 1.444, 7.764], [8.78, 9.09, 10.24], [3.98, 1.221, 5.816], [5.26, 0.381, 6.386], [0.76, 6.857, 7.46], [5.217, 0.581, 7.987], [10.128, 4.132, 5.897], [8.543, 2.496, 7.12], [6.962, 6.324, 7.939], [1.515, 7.2, 6.053], [6.756, 0.891, 5.981], [4.861, 9.972, 9.095], [1.476, 6.856, 11.009], [9.405, 2.409, 10.258], [9.145, 0.542, 12.536], [9.312, 0.175, 5.819], [4.725, 4.245, 13.655], [8.102, 5.15, 11.688], [0.682, 3.843, 13.8], [3.102, 7.544, 6.267], [1.766, 5.937, 15.226], [3.112, 1.509, 14.509], [2.716, 10.346, 12.462], [6.251, 9.437, 9.717], [9.299, 0.05, 15.959], [1.392, 10.46, 10.075], [10.32, 1.756, 9.08], [6.688, 5.529, 9.352], [5.415, 3.222, 12.583], [1.259, 4.335, 5.858], [4.125, 8.691, 8.402], [1.582, 5.86, 9.72], [7.865, 5.227, 7.074], [2.407, 1.551, 6.134], [8.126, 7.614, 12.379], [8.346, 6.118, 12.98], [0.943, 5.465, 8.281], [9.067, 4.085, 7.153], [7.706, 9.165, 9.077], [6.772, 2.867, 13.496], [0.387, 9.993, 7.683], [9.301, 8.381, 11.567], [8.77, 1.188, 11.103], [1.448, 0.438, 5.438], [9.883, 9.602, 12.45], [2.06, 2.343, 12.201], [7.754, 7.709, 8.372], [10.344, 3.283, 11.263], [8.077, 10.421, 8.138], [7.222, 4.498, 10.493], [0.564, 2.77, 12.622], [0.643, 8.482, 5.501], [5.111, 9.277, 6.062], [0.287, 9.986, 6.06], [4.492, 8.036, 6.945], [2.027, 2.975, 5.4], [0.948, 0.635, 8.685], [1.867, 4.512, 7.361], [10.226, 1.529, 13.237], [8.526, 9.383, 21.588], [7.778, 0.358, 13.36], [4.646, 9.376, 23.074], [6.501, 2.681, 15.96], [10.472, 0.614, 19.109], [6.028, 2.7, 18.828], [8.553, 1.482, 15.547], [1.81, 5.836, 17.197], [0.257, 10.014, 15.666], [1.606, 9.18, 16.977], [0.692, 0.621, 22.685], [6.118, 4.464, 15.061], [7.411, 0.634, 21.305], [0.756, 3.922, 17.277], [1.481, 0.685, 17.663], [5.943, 0.629, 22.698], [4.401, 7.622, 18.946], [3.283, 5.867, 21.594], [3.983, 1.38, 17.153], [1.837, 9.369, 23.112], [6.059, 5.924, 19.276], [4.646, 5.87, 23.076], [3.349, 4.28, 17.413], [1.838, 5.866, 23.113], [5.674, 0.321, 14.969], [7.091, 5.882, 23.126], [1.841, 2.368, 23.112], [0.866, 2.469, 19.352], [4.696, 4.126, 21.111], [0.694, 7.619, 22.689], [4.692, 0.624, 21.113], [0.693, 4.119, 22.688], [2.197, 2.562, 17.806], [5.755, 8.239, 17.727], [4.649, 2.378, 23.068], [7.335, 5.673, 14.167], [7.618, 2.162, 17.673], [9.999, 7.493, 18.897], [3.496, 5.829, 19.518], [4.818, 0.854, 18.967], [8.723, 5.769, 19.517], [10.053, 4.093, 18.972], [9.939, 0.633, 21.101], [3.525, 2.451, 19.428], [9.943, 7.628, 21.106], [4.696, 7.618, 21.116], [9.896, 9.382, 23.059], [5.942, 4.129, 22.7], [8.529, 5.882, 21.594], [0.426, 7.48, 17.073], [7.414, 7.63, 21.308], [7.092, 2.38, 23.12], [7.088, 9.38, 23.118], [8.63, 9.18, 19.399], [4.773, 4.344, 18.887], [3.832, 9.544, 19.392], [2.165, 0.619, 21.297], [9.897, 5.877, 23.067], [8.828, 2.287, 19.398], [8.527, 2.383, 21.59], [3.282, 9.37, 21.595], [0.719, 9.204, 18.954], [7.471, 9.079, 17.686], [0.698, 5.82, 19.001], [9.94, 4.131, 21.105], [2.169, 7.618, 21.304], [7.413, 4.136, 21.31], [2.165, 4.118, 21.299], [8.166, 9.414, 15.883], [9.899, 2.379, 23.061], [5.944, 7.626, 22.703], [3.281, 2.37, 21.59], [7.398, 5.696, 18.101], [7.011, 1.411, 14.557], [6.545, 0.387, 18.081], [6.004, 5.173, 16.961], [2.927, 7.506, 17.592], [4.062, 0.505, 15.595], [0.948, 5.558, 13.766], [1.866, 6.04, 12.355], [9.178, 0.532, 17.576], [8.272, 7.156, 17.581], [3.244, 9.538, 15.894], [4.583, 1.859, 12.357]]}, "run_times": ["melt and quench of 2 cells with the learned potential PET-MAD, 64 runs (156 atoms): 2,518 to 5,607 s each on 4 vCPUs (AMD EPYC, Intel Xeon).", "r²SCAN relaxation, 128 runs (156 atoms): 89 to 1,239 s each on 16 vCPUs (AMD EPYC, Intel Xeon).", "HSE06 single point, 3 runs (156 atoms): 444 to 1,556 s each on 16 vCPUs (AMD EPYC, Intel Xeon)."]}